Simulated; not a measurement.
{"formula": "Pd6GaSb2", "space_group": "P-62m", "property": "Bader charges", "method": {"name": "r²SCAN, with Bader's analysis of the density", "program": "our DFT code", "known_error": "In our tests on over 100 crystals, our DFT code's and VASP's mean charges of an element differed by 0.01 e in the median, and by about 0.3 e at most, in perchlorates, where our DFT code's match a calculation with all the electrons."}, "notes": ["Sites are numbered by element in the order of the structure's list, and are given only where an element's atoms differ by 0.05 e or more.", "A Bader charge is not an oxidation state: in a salt it's usually smaller, and in an alloy it also counts how the atoms share the space.", "Our own script averages the atoms' charges, and gives any maximum of the density on a bond between two like atoms of a non-metal or metalloid to those atoms.", "Electrons between the atoms, as in an electride, count as an atom's unless the density has a maximum there.", "The values leave out spin–orbit coupling."], "structure": {"cell": {"a": 7.063, "c": 3.436}, "sites": [["Pd", "3f", 0.3809, 0, 0], ["Pd", "3g", 0.7376, 0, 0.5], ["Ga", "1a", 0, 0, 0], ["Sb", "2d", "1/3", "2/3", 0.5]], "relaxed_in": "r²SCAN", "starting_structure": "a calculated one from the Alexandria database"}, "values": {"mean_charges_e": {"Pd": -0.27, "Ga": 0.61, "Sb": 0.51}, "charges_of_unlike_sites_e": {"Pd1": -0.24, "Pd2": -0.31}, "mean_basin_volumes_Å3": {"Pd": 16.9, "Ga": 11.3, "Sb": 17.8}}, "ground_state": {"method": "r²SCAN", "program": "our DFT code", "energy_above_hull_meV_per_atom": 0, "magnetic_order": "none"}, "run_times": {"this_property": ["Our DFT code, r²SCAN single point with Bader charges (9 atoms, 686 k-points): 38 s on 4 vCPUs (AMD EPYC)."]}}